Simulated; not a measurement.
{"formula": "K3B6O10Br", "space_group": "R3m", "property": "an insulator's quasiparticle gap, as photoemission measures it", "method": {"name": "G₀W₀, starting from the crystal as relaxed in r²SCAN", "program": "dft", "settings": {"start": "PBE"}, "as_run": ["G₀W₀ from PBE, by the DFT code, on the structure that r²SCAN relaxed in the DFT code, with the screening's full dependence on frequency and without spin–orbit coupling or phonons."], "by_quantity": ["band gap, least direct gap: G₀W₀ from PBE"], "in_general": "One step of many-body perturbation theory corrects a starting functional's band edges for screened exchange and correlation. Excitons, phonons and spin–orbit coupling, which usually lower absorption edges, are left out. Started from r²SCAN it averaged 0.1 eV above 24 simple solids' measured gaps, and started from HSE06 0.3, scattering by 0.2. From r²SCAN, shallow filled d levels left gaps too narrow, by 1.4 eV in CuCl and 0.5 in ZnO, probably partly because our basis is incomplete. The DFT code calculates the quasiparticle levels. Our own scripts extrapolate them in plane waves and k-points, interpolate the corrections onto the crystal's denser bands, and for heavy atoms may estimate spin–orbit coupling from its effect in r²SCAN.", "caveats": ["One step of GW depends on its start. From PBE it usually leaves gaps too narrow, most with shallow filled d levels, or where it more than doubles PBE's gap."]}, "notes": ["G₀W₀ from PBE, by the DFT code, on the structure that r²SCAN relaxed in the DFT code, with the screening's full dependence on frequency and without spin–orbit coupling or phonons."], "caution": "Some of these results are doubtful; see the notes after them.", "values": {"band_gap_by_G₀W₀_from_PBE_in_eV": 8.33, "least_direct_gap_by_G₀W₀_from_PBE_in_eV": 8.33, "excess_of_the_least_direct_gap_over_the_band_gap_by_G₀W₀_from_PBE_in_eV": 0}, "structure": {"cell": {"a": 10.114, "c": 8.859}, "sites": [["K", "9b", 0.1527, 0.8473, 0], ["B", "9b", 0.1501, 0.8499, 0.5538], ["B", "9b", 0.2461, 0.7539, 0.3359], ["O", "3a", 0, 0, 0.6624], ["O", "9b", 0.2222, 0.7778, 0.4928], ["O", "18c", 0.1002, 0.4328, 0.2572], ["Br", "3a", 0, 0, 0.2205]], "relaxed_in": "r²SCAN", "starting_structure": "a measured one from the Crystallography Open Database"}, "notes_on_the_results": {"notes": ["Band gap by G₀W₀: 8.33 eV, direct, at Γ. Other k-points, in another valley or along a flat band, lie so near an edge in energy that whether the gap is direct is too close to tell. Taken at face value, the valence band is about as high at a point near k = (0.25, 0.25, 0) as at Γ. Here k is in the reciprocal axes of the conventional cell.", "In PBE, G₀W₀'s two edge states lie 5.36 eV apart. With bare exact exchange in place of PBE's exchange and correlation they would lie 13.5 eV apart, so screening takes back 5.2 eV. The quasiparticles' weights Z are 0.82 at the top and 0.87 at the bottom.", "Convergence: 32 k-points, with the screening and the empty bands cut off at 100 eV, give an unconverged 8.06 eV. Extrapolating the mesh, from 16 and 32 points, changes that by −0.01 eV. Extrapolating the basis, by runs with harder PAW files and cutoffs of up to 260 eV on a coarser mesh, and by a remainder that is fitted to higher cutoffs in small cells, changes it by +0.28 eV. The numerical error is about ±0.06 eV, mostly from the basis.", "Spin–orbit coupling narrows r²SCAN's gap by 0.12 eV."], "on_the_method": {"caveats": ["The numerical error is about ±0.06 eV, mostly from the basis."], "uncertainty_of_the_calculation": {"band gap": "0.06 eV"}}}, "run_times": {"this_calculation": ["G₀W₀@PBE quasiparticle energies with their ground state, 4 runs (20 atoms): from 27 s (4 k-points, 650 bands, 100 eV screening cutoff) to 4.5 min (4 k-points, 1,320 bands, 165 eV screening cutoff) on 4 vCPUs (AMD EPYC), summing to 9.1 min.", "G₀W₀@PBE quasiparticle energies with their ground state, 2 runs (20 atoms): 2.3 min (32 k-points, 650 bands, 100 eV screening cutoff) and 2.6 min (4 k-points, 2,551 bands, 260 eV screening cutoff) on 16 vCPUs (AMD EPYC).", "r²SCAN single point with band energies, 2 runs (20 atoms, 54 k-points): 8 s (bands at 4 k-points) and 8 s (bands at 1 k-point) on 4 vCPUs (AMD EPYC).", "r²SCAN+SOC single point with band energies (20 atoms, 54 k-points, with a search for the band edges over many further k-points): 68 s on 16 vCPUs (Intel Xeon).", "Together these used 2.2 vCPU-hours."]}}